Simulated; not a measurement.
{"material": "amorphous SiO₂/largely crystalline HfO₂ with an oxide layer of 75% Ba and 25% Ge", "family": "dipole layers between amorphous silica and largely crystalline hafnia", "design": {"dopant": "Ba", "codopant": "Ge", "share": 25}, "added_cations_1e14_per_cm2": {"Ba": 5.44, "Ge": 1.81}, "method": "Learned potentials made this structure. NEP89 quenched the two films, and PET-MAD relaxed them, and then, with every mass set to 25 u, melted the middle of the stack at 5000 K, held it at 3200 K for 4.5 ps, cooled it to 1400 K in 9 ps and then to 100 K, and relaxed it. r²SCAN at 500 eV (PAW, Γ point, dipole correction) then relaxed it for up to 12 steps, towards 0.12 eV/Å. Atoms tagged 0 stayed where the potentials put them, and those tagged 2 moved as one body. The undoped stacks' and crystalline oxides' values were calculated beforehand in the DFT code, with the same PAW files. A threshold shift is the vacuum step of a blank, which is the same stack with a layer of HfO₂, less this stack's.", "check_against_measurements": "This method missed its check: for six elements, differences between mean shifts were 0.32 V off, where 0.25 was allowed and predicting no change gives 0.44. That supports a large change's direction, and not its size. The other quantities are unchecked. No measured shift was compared for Ba. No measured shift was compared for Ge.", "limits": "There is no silicon channel, gate metal or fixed charge, and the layer was put at the interface by hand. The potentials have no explicit long-range electrostatics. PET-MAD's energies favour large dipoles more than r²SCAN's do, so it probably exaggerates differences between layers. The slab's free faces can set its gap. The melt's height is fixed by an assumed volume for each oxide, which the added thickness mostly repeats.", "note": "This is one small glass. Its step scatters from glass to glass by 0.6 to 1.2 V, depending on the layer, so only the mean of many is a prediction. A state's shares are as the DFT code divides it among the atoms, and another division would give other shares.", "zero_of_the_shifts": "The blank only adds HfO₂ to HfO₂, which should shift nothing, yet its vacuum step lies 0.26 ± 0.05 V from that of the stack with no layer, for an unknown cause. So the zero of these shifts is unsure by about that much, and those from the blank were mostly more negative than the measured ones.", "threshold_shift_of_all_cells_V": {"mean": -1.152, "standard_error": 0.093, "cells": 126, "mean_from_the_stack_with_no_layer": -0.889}, "r2SCAN": {"vacuum_step_hafnia_less_silica_eV": 0.545, "slab_gap_eV": 3.559, "highest_filled_state_shares": {"O": 0.95, "Si": 0.0, "Hf": 0.05, "Ge": 0.0, "Ba": 0.0}, "lowest_empty_state_shares": {"O": 0.65, "Si": 0.34, "Hf": 0.0, "Ge": 0.0, "Ba": 0.02}, "threshold_shift_V": -2.094, "largest_force_left_eV_per_angstrom": 0.326, "dopants": {"Ba": {"effective_coordination_number": 5.82, "oxygen_bond_angstrom": 2.747, "share_of_its_oxygens_on_Si": 0.56, "share_of_its_oxygens_on_Hf": 0.44}, "Ge": {"effective_coordination_number": 3.93, "oxygen_bond_angstrom": 1.754, "share_of_its_oxygens_on_Si": 0.25, "share_of_its_oxygens_on_Hf": 0.5}}, "Si_O_Si_bridges": 42, "oxygens_on_one_Si": 12, "O_O_bonds": 0}, "structure_from_the_learned_potentials": {"cell_angstrom": [10.5, 10.5, 30.0], "elements": "O O Si O O O O O O O Si O O O Si Si O O Si Si O O Si Si O O Si O Si Si O Si Si Si Si Si O Si Si O Si O Si O O O O O Si O O O O O O Si O O O O O O O Si O O Si O O O O O Hf O O Hf O O O O O Hf Hf Hf O Hf O O O O Hf O O O Hf O O Hf Hf O O O O O O O Hf O O O Hf Hf Hf O O O O O O O O Hf O O O Hf Hf Hf O Hf O Hf O O Hf O O O O Hf Hf Hf O O Ge Ba Ba O O O O O O Ba O O Ba O Ge Ba O Ba", "tags": "010111010010110100001001011111000111000000000101000011110111110111111000211212212211112222212211112211211212211121122121221121121222211211221221111111111111111111", "positions_angstrom": [[8.918, 8.432, 8.609], [8.474, 2.108, 17.045], [9.775, 1.052, 7.375], [6.73, 8.949, 9.928], [0.556, 7.836, 12.161], [5.903, 8.732, 16.464], [4.837, 8.443, 8.207], [9.028, 4.516, 11.732], [6.283, 1.078, 8.823], [0.777, 1.049, 6.788], [5.976, 4.425, 12.524], [5.702, 6.305, 5.779], [0.786, 10.347, 10.876], [4.67, 6.452, 10.152], [7.134, 6.383, 6.651], [10.442, 9.311, 11.856], [3.78, 4.45, 5.524], [2.109, 9.531, 5.663], [1.842, 8.138, 6.505], [5.511, 2.351, 8.177], [1.532, 6.648, 14.29], [2.535, 3.349, 7.478], [4.111, 5.93, 6.174], [8.105, 4.958, 10.49], [6.579, 3.515, 7.955], [2.669, 6.468, 11.743], [0.55, 1.289, 10.122], [3.434, 8.897, 16.247], [1.357, 6.455, 12.736], [8.192, 8.209, 10.012], [4.159, 5.885, 7.798], [8.142, 3.76, 7.677], [2.794, 3.078, 9.047], [3.401, 7.523, 17.143], [0.353, 1.246, 13.81], [10.297, 3.65, 12.16], [8.94, 2.442, 7.076], [2.239, 0.499, 6.361], [9.228, 8.556, 7.019], [8.087, 7.658, 6.249], [5.133, 6.892, 8.642], [8.111, 5.044, 6.652], [3.501, 2.99, 6.213], [4.367, 2.756, 9.246], [4.866, 2.257, 6.703], [0.18, 2.61, 10.969], [2.849, 6.98, 5.856], [6.361, 5.671, 13.452], [3.508, 9.333, 8.536], [3.264, 0.193, 7.642], [6.653, 6.576, 8.193], [2.259, 8.384, 8.074], [8.157, 6.616, 10.402], [0.849, 4.843, 12.535], [10.306, 1.022, 15.332], [4.801, 9.896, 16.058], [0.204, 7.961, 6.561], [2.654, 4.438, 9.972], [6.106, 0.366, 11.521], [4.363, 4.481, 11.993], [4.87, 0.675, 17.013], [8.967, 9.006, 11.221], [8.663, 4.085, 9.188], [5.876, 10.401, 10.022], [4.2, 10.017, 9.903], [6.648, 4.494, 10.99], [3.591, 5.428, 10.911], [1.994, 1.775, 9.555], [1.87, 1.571, 13.632], [9.102, 10.183, 6.766], [2.8, 1.732, 5.43], [9.939, 0.973, 8.995], [10.262, 8.061, 24.143], [10.32, 0.266, 18.983], [10.303, 5.245, 18.893], [6.762, 2.813, 24.145], [1.465, 5.268, 20.934], [1.515, 4.106, 24.517], [3.262, 1.338, 22.756], [8.573, 7.95, 20.662], [10.26, 9.312, 22.559], [3.262, 2.812, 24.143], [4.945, 1.164, 19.092], [10.257, 9.235, 20.398], [5.051, 10.266, 14.492], [8.568, 6.612, 19.142], [8.512, 1.667, 24.569], [3.262, 6.589, 22.757], [6.763, 6.588, 22.757], [8.51, 9.356, 24.517], [8.512, 5.476, 23.044], [4.944, 10.461, 20.899], [10.263, 6.59, 22.753], [1.511, 1.665, 24.567], [1.629, 1.259, 19.157], [6.754, 7.597, 18.983], [5.032, 2.679, 20.656], [10.223, 3.972, 20.48], [3.262, 8.062, 24.144], [5.012, 1.666, 24.569], [1.514, 10.499, 20.933], [8.469, 10.458, 20.814], [10.261, 1.339, 22.757], [0.96, 2.334, 17.518], [4.968, 7.877, 20.705], [5.012, 6.916, 24.569], [5.095, 6.403, 19.199], [6.761, 9.311, 22.561], [10.261, 4.063, 22.563], [1.386, 2.756, 20.479], [6.736, 9.006, 20.49], [8.252, 0.929, 18.781], [6.763, 8.061, 24.144], [3.33, 2.47, 18.843], [10.034, 3.991, 15.741], [5.008, 4.106, 24.518], [8.508, 4.108, 24.519], [3.185, 5.259, 19.033], [6.762, 1.339, 22.757], [6.624, 2.301, 18.806], [8.514, 6.915, 24.569], [5.012, 0.225, 23.044], [8.54, 9.839, 17.333], [3.148, 10.428, 18.964], [3.262, 4.062, 22.559], [3.305, 3.805, 20.412], [6.807, 3.71, 20.298], [1.511, 0.226, 23.042], [5.083, 5.168, 20.839], [5.012, 5.476, 23.045], [5.011, 9.356, 24.517], [8.51, 0.227, 23.044], [6.762, 4.061, 22.561], [3.429, 7.82, 18.775], [3.293, 9.113, 20.482], [1.51, 9.356, 24.515], [8.749, 2.681, 20.061], [6.802, 5.089, 18.787], [3.262, 9.31, 22.56], [10.262, 2.812, 24.145], [1.468, 6.525, 19.252], [1.511, 5.476, 23.045], [1.511, 6.916, 24.569], [8.337, 7.001, 16.981], [7.642, 8.592, 16.519], [0.232, 8.611, 15.908], [6.152, 8.155, 13.175], [1.553, 7.988, 20.623], [8.498, 5.207, 20.857], [1.878, 6.892, 17.106], [8.071, 8.772, 14.804], [10.29, 10.277, 13.184], [4.562, 6.409, 17.022], [2.019, 4.589, 15.935], [10.3, 7.814, 18.836], [6.579, 10.3, 18.988], [7.473, 0.971, 14.24], [9.902, 2.524, 13.299], [10.075, 2.428, 16.476], [7.39, 4.757, 16.06], [6.135, 3.026, 13.307], [4.043, 1.589, 12.434]]}, "structure_after_r2SCAN": {"cell_angstrom": [10.5, 10.5, 30.0], "elements": "O O Si O O O O O O O Si O O O Si Si O O Si Si O O Si Si O O Si O Si Si O Si Si Si Si Si O Si Si O Si O Si O O O O O Si O O O O O O Si O O O O O O O Si O O Si O O O O O Hf O O Hf O O O O O Hf Hf Hf O Hf O O O O Hf O O O Hf O O Hf Hf O O O O O O O Hf O O O Hf Hf Hf O O O O O O O O Hf O O O Hf Hf Hf O Hf O Hf O O Hf O O O O Hf Hf Hf O O Ge Ba Ba O O O O O O Ba O O Ba O Ge Ba O Ba", "tags": "010111010010110100001001011111000111000000000101000011110111110111111000211212212211112222212211112211211212211121122121221121121222211211221221111111111111111111", "positions_angstrom": [[8.918, 8.432, 8.609], [7.839, 2.488, 16.468], [9.775, 1.052, 7.375], [6.733, 9.014, 9.943], [0.509, 7.942, 12.342], [5.075, 9.064, 16.079], [4.837, 8.443, 8.207], [8.89, 4.569, 11.72], [6.283, 1.078, 8.823], [0.777, 1.049, 6.788], [5.798, 4.6, 12.346], [5.702, 6.305, 5.779], [0.737, 10.478, 11.001], [4.612, 6.529, 10.13], [7.134, 6.383, 6.651], [10.395, 9.4, 11.953], [3.78, 4.45, 5.524], [2.109, 9.531, 5.663], [1.842, 8.138, 6.505], [5.511, 2.351, 8.177], [2.093, 6.608, 14.055], [2.535, 3.349, 7.478], [4.111, 5.93, 6.174], [8.036, 5.015, 10.444], [6.579, 3.515, 7.955], [2.419, 6.594, 11.378], [0.512, 1.368, 10.152], [2.627, 9.254, 15.744], [1.383, 6.517, 12.666], [8.19, 8.261, 10.032], [4.159, 5.885, 7.798], [8.142, 3.76, 7.677], [2.794, 3.078, 9.047], [2.596, 7.838, 16.585], [0.188, 1.399, 13.808], [10.189, 3.742, 12.127], [8.94, 2.442, 7.076], [2.239, 0.499, 6.361], [9.228, 8.556, 7.019], [8.087, 7.658, 6.249], [5.133, 6.892, 8.642], [8.111, 5.044, 6.652], [3.501, 2.99, 6.213], [4.367, 2.756, 9.246], [4.866, 2.257, 6.703], [0.163, 2.77, 10.883], [2.849, 6.98, 5.856], [6.129, 5.903, 13.192], [3.508, 9.333, 8.536], [3.264, 0.193, 7.642], [6.653, 6.576, 8.193], [2.259, 8.384, 8.074], [8.147, 6.663, 10.365], [0.722, 4.954, 12.518], [10.169, 1.377, 15.358], [4.011, 10.232, 15.602], [0.204, 7.961, 6.561], [2.572, 4.477, 9.844], [5.987, 0.483, 11.501], [4.183, 4.611, 11.863], [4.041, 1.065, 16.483], [9.0, 9.073, 11.192], [8.663, 4.085, 9.188], [5.851, 10.436, 10.034], [4.172, 10.0, 9.908], [6.532, 4.583, 10.839], [3.442, 5.522, 10.759], [1.988, 1.785, 9.578], [1.677, 1.772, 13.528], [9.102, 10.183, 6.766], [2.8, 1.732, 5.43], [9.939, 0.973, 8.995], [9.464, 8.425, 23.597], [9.578, 0.548, 18.371], [9.476, 5.645, 18.387], [5.964, 3.177, 23.599], [0.675, 5.608, 20.373], [0.717, 4.47, 23.971], [2.464, 1.702, 22.209], [7.768, 8.314, 20.159], [9.462, 9.677, 22.013], [2.464, 3.176, 23.597], [4.159, 1.533, 18.552], [9.461, 9.582, 19.882], [4.358, 10.522, 14.049], [7.759, 6.953, 18.683], [7.714, 2.031, 24.023], [2.464, 6.953, 22.211], [5.965, 6.952, 22.211], [7.712, 9.72, 23.971], [7.714, 5.84, 22.498], [4.156, 10.817, 20.347], [9.465, 6.954, 22.207], [0.713, 2.03, 24.021], [0.829, 1.621, 18.762], [5.961, 7.984, 18.464], [4.254, 3.033, 20.091], [9.481, 4.274, 19.9], [2.464, 8.426, 23.598], [4.214, 2.03, 24.023], [0.692, 10.84, 20.406], [7.698, 10.829, 20.23], [9.464, 1.703, 22.21], [-0.079, 3.09, 17.603], [4.171, 8.233, 20.172], [4.215, 7.28, 24.023], [4.315, 6.779, 18.662], [5.963, 9.676, 22.014], [9.463, 4.427, 22.017], [0.673, 3.072, 20.139], [5.935, 9.39, 19.954], [7.468, 1.325, 18.236], [5.965, 8.425, 23.598], [2.512, 2.842, 18.285], [9.605, 4.354, 15.232], [4.21, 4.471, 23.972], [7.711, 4.472, 23.973], [2.384, 5.593, 18.485], [5.964, 1.703, 22.211], [5.851, 2.69, 18.214], [7.716, 7.28, 24.023], [4.214, 0.59, 22.498], [7.64, 10.293, 16.672], [2.345, 10.798, 18.447], [2.464, 4.426, 22.013], [2.527, 4.163, 19.898], [6.032, 4.074, 19.766], [0.713, 0.59, 22.496], [4.282, 5.525, 20.287], [4.214, 5.84, 22.499], [4.213, 9.72, 23.971], [7.713, 0.591, 22.498], [5.964, 4.425, 22.015], [2.654, 8.178, 18.22], [2.507, 9.453, 19.94], [0.712, 9.721, 23.969], [7.951, 3.022, 19.534], [6.035, 5.472, 18.281], [2.464, 9.675, 22.014], [9.464, 3.176, 23.599], [0.661, 6.868, 18.727], [0.713, 5.84, 22.499], [0.713, 7.28, 24.023], [7.589, 7.377, 16.549], [6.81, 8.886, 16.032], [-0.535, 9.18, 15.973], [5.16, 8.241, 12.966], [0.776, 8.336, 20.082], [7.722, 5.525, 20.327], [1.079, 7.201, 16.605], [7.212, 8.975, 14.319], [10.174, 10.353, 13.289], [3.774, 6.729, 16.522], [1.812, 4.7, 15.889], [9.501, 8.19, 18.337], [5.8, 10.694, 18.453], [7.14, 1.079, 13.955], [9.687, 2.536, 13.132], [9.488, 2.912, 16.145], [6.956, 5.011, 15.575], [5.938, 3.253, 13.201], [3.803, 1.812, 12.245]]}, "run_times": ["melt and quench of 2 cells with the learned potential PET-MAD, 64 runs (162 atoms): 2,371 to 5,927 s each on 4 vCPUs (AMD EPYC, Intel Xeon).", "r²SCAN relaxation, 126 runs (162 atoms): 121 to 983 s each on 16 vCPUs (AMD EPYC, Intel Xeon).", "HSE06 single point, 4 runs (162 atoms): 377 to 1,024 s each on 16 vCPUs (AMD EPYC, Intel Xeon).", "r²SCAN relaxation (162 atoms): 635 s on 16 vCPUs (AMD EPYC)."]}